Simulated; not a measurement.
{"film": "Pt", "face": "Pt(111)", "precursor": "Pt(MeCp)(CH3)3", "co_reactants": ["O2", "NH3"], "abbreviations": {"MeCpH": "1-methylcyclopentadiene, C6H8", "MeCp": "methylcyclopentadienyl, C6H7"}, "about": "A calculated cycle of thermal atomic layer deposition (ALD), in growth on one face of the film itself, so it says nothing of nucleation on another material. Its values are calculated, and use a measurement only where they say so. The precursor and the process may never have been tried, and volatility wasn't calculated. * marks an adsorbed species, (g) a gas and (s) a solid. Formulas show which atoms are joined, and no multiple bonds.", "caveat": "In rev-vdW-DF2's tests of this slab with Cl, CO and an adatom, a finer k-mesh than the energies' moved an energy of adsorption by up to 0.02 eV (1.5%), a wider cell (where the site was the same) by 0.03 eV (1.7%), and more held layers by 0.04 eV (2.7%), where the percentages are of those energies' mean size.", "series": ["Thermal ALD on Pt(111) with O2 and then NH3, in which the metal's precursor changes", "Thermal ALD on Pt(111) from Pt(MeCp)(CH3)3, in which the co-reactant changes", "Thermal ALD from Pt(MeCp)(CH3)3 and O2 and then NH3, in which the film or its face changes"], "conditions": "Pt(MeCp)(CH3)3 at 10 Pa for 2 s, then O2 at 100 Pa for 10 s, then NH3 at 100 Pa for 10 s, each followed by 5 s in vacuum.", "method": {"slab": "The slab was cut from the crystal at rev-vdW-DF2's lattice (a = 3.954 Å), and is 6.8 Å thick, with its lowest 50% of atoms held.", "dft": "Plane-wave PAW DFT in our DFT code. Each adsorbed fragment and each step was calculated alone on a slab about 11 to 14 Å wide. Learned potentials proposed poses and paths, and rev-vdW-DF2 gave the structures and the adsorbates' harmonic vibrations. r²SCAN+rVV10, optB88-vdW and RPBE are single points on those. optB88-vdW is close kin to rev-vdW-DF2, so their agreement shows little. RPBE has no dispersion, and can leave a molecule unbound on those structures, which acts as a false barrier to its landing, so its kinetics means little for bulky precursors.", "network": "The steps were listed by rule: the loss of each ligand, the scissions of small fragments, chosen transfers of H and of ligands, and the ways to volatile products. A step outside that list may be faster. A metal complex or silane that any of our cycles doses is taken only in the pose in which it lands, even where a step makes it on the face. Some have a form that is lower by 0.2 to about 2 eV, so such a step can be far too slow. A larger ligand breaks down only by the one or two routes that a rough search with the learned potential PET-MAD found easiest, and takes H in one order. That choice matters: for one Ru precursor, adding other cycles' carbon fragments cut the growth 7 to 600 times, and the precursor's own deposition thousands of times.", "rates": "Harmonic transition-state theory, on the adsorbates' own modes less a saddle's lowest, with those under 50 cm⁻¹ raised to that, and ideal gases with their full entropy. There's no tunnelling, and equivalent paths count once. Diffusion and a molecule's landing in its adsorbed state are assumed to have no barrier. An atom joins or leaves a solid, with no barrier, as a bare adatom. On a flat face a lone one usually lies well above the solid, so the last ligand may leave more easily at a real step or island. A metal atom can also do so with one of the face's O, as at a kink, and in a further run with one halogen. Either can give etching, which may or may not be real. Where DFT's layers of a compound film's own elements, or of Al or Zn, gather into islands, atoms also pass straight between those and the solids, which can speed etching as well as growth, though a step's values are a lone adatom's. Other atoms first have to leave theirs.", "simulation": "Our own mean-field rate equations, with 15 sites a nm² and nothing fitted to measurements, ran from the clean face for up to 100 cycles. Residues can go on building up for thousands, so even a growth that isn't marked as still changing may later fall, or stop. By-products never return, one with a metal, Si or B but no C or H leaves no faster than its vapour pressure in that functional allows (where it isn't also a reactant, and the calculated solids and 100 Pa of O2 can make it up; RPBE's is often many powers of ten above the others', and can give false etching), and the face keeps its structure. In a cycle, residues stay on top and block the face, and a solid that their chemical potentials favour is only noted. The precursor was also run by itself, on the steps that all its cycles on this face share, and once more with its metal's carbides, nitrides, oxides and phosphides free to grow and one atomic layer of the film within reach. Any carbon of its own can also become graphite, with no barrier, in a third such run, and in no other. In those three its own O, and its N except on a nitride, are crowded as its other fragments are. No other solid has a surface of its own, so the model can miss the growth of an oxide that ends a real window. The cycles ended sooner only where they repeated exactly, or were very slow to integrate. Any others are marked as still changing if their deposit varied by over 5% plus 0.005 atoms a nm² in the last 30, unless they swing. A swing's mean can depend on the time steps. Bare foreign adatoms that are under 1e-20 a site name no solid, unless the face also holds islands of them, or bare carbon chains.", "crowding": "A fragment's binding weakens as in DFT's layers of it, or of one with the same two or more atoms other than H, and steeply beyond the densest, which a small cell can make too sharp for a large ligand. Any other, and NH3, is raised by the layer's spreading pressure times its van der Waals footprint, and if it's volatile by at most its binding. Any attraction in DFT's layers is left out, unless single atoms gather into islands. A gas with a calculated vapour pressure counts as volatile above 1e-4 Pa, a sharp switch that can itself start or stop the growth. Only this cycle's own layers lend their curves, so another cycle on this face may crowd the same fragment differently. A molecule that may lie on top of the layer takes almost no room, so one that evaporates slowly can pile up past a layer. A metal complex's saddle is raised as its reactants are, and any other by the mean of its two sides. There are no hydrogen bonds between unlike species, so NH3 and H2O are hindered too much. In 5678 of our rev-vdW-DF2 calculations of a fragment or a saddle in a layer of another, made after this rule was chosen, the mean rise was 0.52 eV, and 0.80 eV by this rule, whose mean error was 0.50 eV (77% of the rises' mean size). 40% of those layers were of O, CO, Cl or F, and 75% on pure metals. A full layer can jam, since a step's products need their whole size in it, which can give a false lack of growth. Growth can be very sensitive to those sizes: making one residue 7% smaller cut one cycle's a hundredfold, and giving fragments that differ only in H their own sizes, in place of one, moved some onsets by over 200 K, in several functionals alike. The model also assumes that H crowds only H, that bare metal atoms crowd only each other, that a co-reactant's own O, N, halogen, Si, B, Al or Zn species crowd only each other (but for O beside a halide or oxide precursor), and that all the rest crowd each other. In DFT's layers those groups do crowd each other. The assumption stands in for a real layer's defects and for reactions on top of it, so the groups' amounts can add up to more than a real face holds. One further run has a single group. Where a layer was calculated in two cells, and its lone fragment binds more strongly in the wider one than in the narrower, that gain is left out, as is any smaller repulsion."}, "checks_against_measurements": ["This model missed our pass mark against published processes (70% of each outcome right, and temperatures within 50 K, better than guessing their median and 75% in order). So did an earlier version, whose cases guided its changes. It ran at its own doses, on flat faces, and is fitted to no case, but wasn't built blind to any. Growth counted, self-limited or not, at any temperature that the paper tried, unless one foreign solid stayed favoured. The figures are rev-vdW-DF2's. Its new cases are too few for a pass. Of 6 processes that grew the metal, it grew it in 3, but all of those are just old cases with one more dose. In 6 that grew an oxide or a nitride, it grew no metal, but nothing else either. For 7 precursors, its temperatures of decomposition were a mean 219 K from the published ones (42% of the absolute temperature; +162 K with its sign), or 120 K (23%; +40 K) if their carbon can become graphite, against 85 K for guessing their median. Many of the published ones are only upper bounds, and one is disputed. On the old cases, which are no test of the changes, it grew the metal in 19 of the 24 that did (RPBE in 4, and rev-vdW-DF2 in 2 if every adsorbate crowds every other), and wrongly in 3 of the 11 that didn't. It was off by 78 K (16%; +58 K) in 18 lowest reported temperatures of growth, against 47 K for guessing, and by 267 K (50%; +255 K) in 8 of decomposition, or 126 K (24%; +37 K) with graphite, against 86 K. Temperatures outside 50 to 650 °C count as those ends, and without graphite 9 of the 15 precursors didn't decompose below 650 °C. Most of the processes that grew the metal burn the ligands of Ru, Rh or Ir, and none confirms the model's growth from a chloride, or of a silicide or an aluminide.", "The model also missed our pass mark on published processes for Co, Cu, Ni, Pt, W and four nitrides, with no silicide or aluminide among them. They were listed beforehand, but the model was then changed after runs on closely related cycles, and a few weren't calculated. In rev-vdW-DF2 it grew the metal in 13 of 15 that did (7 if every adsorbate crowds every other, and 4 in RPBE), though two of those were only a Cu precursor's own decomposition. The count stayed at 13 until more of nitrogen's steps were added, which made it 14, but that came after these results had been seen, so the gain is no test. It grew the metal in just 2 of 12 more that had been set aside as poorer tests. It grew a conducting nitride in 2 of 10 that did, and only from 450 °C. Of 28 that gave an oxide, another nitride or nothing, it wrongly grew the conductor in 11 (4 with that crowding), and nothing in 14. With O₂ or O₃ as the only co-reactant, all 12 processes of Co, Cu, Ni and W really gave oxides, but it gave the metal in 7. It was off by a mean 122 K (23% of the absolute temperature; +89 K with its sign) in 11 lowest reported temperatures of growth, most of all on the nitrides, against 79 K for guessing their median. In 11 temperatures of decomposition, many only bounds and none on Cu or Ni, it was off by 264 K (51%; +264 K), or 135 K (26%; +84 K) with graphite, against 66 K. Those figures count as 650 °C the 2 that didn't grow below that, and the 7 that didn't decompose (1 with graphite).", "Against the tabulated enthalpies of 26 whole reactions of 12 precursors (halides, carbonyls and RuO₄), for each molecule of precursor, the mean absolute error was 1.57 eV (47% of the mean size) in rev-vdW-DF2, 1.59 (47%) in r²SCAN+rVV10, 1.94 (57%) in optB88-vdW and 1.76 (52%) in RPBE. Every one was too far uphill in every method, so the methods' spread doesn't show this error. VASP repeated three of them in all but RPBE, and was a further 0.05 to 0.36 eV uphill (2% to 13% of the error). In rev-vdW-DF2, 93 differences between them of over 0.3 eV (5.1 on average) were 15% off, and 95% had the right sign. So rev-vdW-DF2 missed our pass mark (0.5 eV and 15%). For 3 that burn two precursors' ligands, the mean absolute error was 5.53 eV (8.9% of the mean size) in rev-vdW-DF2, 4.46 (7.1%) in r²SCAN+rVV10, 5.67 (9.1%) in optB88-vdW and 4.88 (7.8%) in RPBE. So rev-vdW-DF2 missed our pass mark (the same).", "Against 15 barriers of small molecules on Ru, Rh, Ir and NiAl, derived from measurements (three are those of functionals that match molecular beams, one of them RPBE), the mean absolute error was 0.41 eV (46% of the mean size) in rev-vdW-DF2, 0.50 (55%) in r²SCAN+rVV10, 0.35 (39%) in optB88-vdW and 0.16 (18%) in RPBE. On average rev-vdW-DF2 put the 7 from the gas 0.56 eV (77%) too low, the 5 splittings on the surface 0.29 eV (31%) too low and the 3 recombinations 0.28 eV (22%) too high. In rev-vdW-DF2, 29 differences between them of over 0.2 eV (0.87 on average) were 58% off, and 86% had the right sign. So rev-vdW-DF2 missed our pass mark (0.2 eV and 25%, with differences under 50% off and 85% right in sign). RPBE met it. Trends between faces are barely tested. No measured case had a halogen, a precursor or a large ligand, or was on Mo or a silicide.", "Against 9 binding energies of H, O and small molecules on Ru, Rh and Ir, derived from measurements, the mean absolute error was 0.33 eV (29% of the mean size) in rev-vdW-DF2, 0.49 (43%) in r²SCAN+rVV10, 0.33 (29%) in optB88-vdW and 0.29 (25%) in RPBE. In rev-vdW-DF2, all of them were too strong. RPBE's error is mostly that of NH₃ and two alkanes, which it binds too weakly or not at all. In rev-vdW-DF2, 7 differences between them of over 0.2 eV (0.61 on average) were 25% off, and 100% had the right sign. So rev-vdW-DF2 missed our pass mark (0.2 eV and 25%, with differences under 50% off and 85% right in sign). Trends between faces are barely tested. No measured case had a halogen, a precursor or a large ligand, or was on Mo or a compound."], "this_network": {"fragments": 109, "steps": {"with a saddle": 189, "with no saddle on their lowest proposed path": 4, "with an estimated top": 6, "left out for want of a value": 1}, "layers": 17, "left_out": ["CH3OH* → CH3* + OH*"]}, "how_steps_are_given": "Each functional's list is the reaction energy and the barrier (electronic, in eV), and log10 of the rate constant per second at 200, 300 and 400 °C. All are for the bare face, and count from reactants that lie apart, so crowding changes them. A rate is the constant times each reactant's coverage, and a landing's is for one site at its dose's pressure. The bonds and the prefactor are rev-vdW-DF2's, and the prefactor goes with the electronic barrier at 300 °C. The lists of fastest steps rank only scissions, chosen transfers and desorption, and not additions or most other reverse steps, which may be faster.", "cycle": {"simulation": "rev-vdW-DF2's at 350 °C", "outcome": "self-limited growth", "its last cycle's balance for each Pt atom, to two figures, without traces but with side reactions, which an endless supply of gas can make huge": "Pt(MeCp)(CH3)3(g) + 8.9 O2(g) + 2.4 NH3(g) → Pt(s) + 7.1 CO2(g) + 1.6 HCN(g) + 6.8 H2(g) + 0.4 N2(g) + 0.23 CH4(g) + 3.5 H2O(g)", "route": "One closed route along that cycle's net flows, for one unit of Pt. Others run beside it, so its net reaction needn't be the balance. On balance this route takes up no NH3.", "net": {"reaction": "Pt(MeCp)(CH3)3(g) + 41/4 O2(g) → Pt(s) + 9 CO2(g) + 11/2 H2(g) + 5/2 H2O(g)", "electronic energy, and free energy at 200, 300 and 400 °C with each gas at 1 bar, in eV": {"rev-vdW-DF2": [-41.65, -45.22, -45.82, -46.44], "r²SCAN+rVV10": [-40.79, -44.36, -44.96, -45.58], "optB88-vdW": [-41.79, -45.35, -45.95, -46.57], "RPBE": [-40.96, -44.53, -45.13, -45.75]}, "agreement": "The functionals agree on the sign at 300 °C, where they differ by up to 0.99 eV, or 2% of its mean size.", "by_other_methods": {"about": "Enthalpy at 298 K, partly from measurement. The gases and the solid's free atoms are in each method, in Gaussians, with rev-vdW-DF2's vibrations. The atoms condense by their elements' measured enthalpies of sublimation (CRC Handbook, 2000), and a compound forms from its elements in rev-vdW-DF2. It has no spin–orbit coupling, whose lowering of a heavy atom would put deposition further downhill. No rate or simulation uses it. Against the tabulated enthalpies of 12 reductions of gaseous halides and oxides by H₂, the mean absolute error was 0.46 eV (20% of the mean size) in ωB97M-V, 0.55 (23%) in ωB97M(2) and 0.35 (15%) in CCSD(T). So ωB97M-V missed our pass mark (0.5 eV and 15%). On the 26 reactions by which the slabs' methods were checked, the mean absolute error was 0.72 eV (21% of the mean size) in ωB97M-V, 0.85 (25%) in ωB97M(2) and 0.32 (9.4%) in CCSD(T). On the 3 that burn ligands, the mean absolute error was 1.68 eV (2.7% of the mean size) in ωB97M-V, 1.68 (2.7%) in ωB97M(2) and 0.32 (2.1%) in CCSD(T) (on the 1 that gave a value). No scored case had Rh or Ir.", "enthalpy_at_25_°C_eV": {"CCSD(T)": -44.64, "ωB97M-V": -44.12, "ωB97M(2)": -43.92}}}, "doses": [{"dose": "Pt(MeCp)(CH3)3", "sum": "Pt(MeCp)(CH3)3(g) → Pt(s) + CCHCHCHC* + CCHCHC* + 11/2 H2(g)", "steps": [{"step": "Pt(MeCp)(CH3)3(g) → Pt(MeCp)(CH3)3*", "rev-vdW-DF2": [-1.46, 0.0, 3.7, 3.6, 3.6], "r²SCAN+rVV10": [-1.87, 0.0, 3.7, 3.6, 3.6], "optB88-vdW": [-1.49, 0.0, 3.7, 3.6, 3.6], "RPBE": [0.25, 0.25, -5.0, -4.4, -4.0]}, {"step": "Pt(MeCp)(CH3)3* → Pt(CH3)3* + (MeCp)*", "rev-vdW-DF2": [-2.26, 0.48, 8.1, 8.9, 9.5], "r²SCAN+rVV10": [-2.55, 0.44, 8.6, 9.3, 9.8], "optB88-vdW": [-2.19, 0.44, 8.6, 9.3, 9.8], "RPBE": [-1.66, 6.4, 7.5, 8.3], "bonds_at_the_saddle": "Pt–C 3.25 Å", "log10_prefactor": 13.1}, {"step": "(MeCp)* → cyclo[C(CH2)CHCHCHCH]* + H*", "rev-vdW-DF2": [-0.33, 0.77, 6.5, 7.7, 8.6], "r²SCAN+rVV10": [-0.47, 0.73, 6.9, 8.0, 8.8], "optB88-vdW": [-0.24, 0.86, 5.5, 6.9, 7.9], "RPBE": [-0.11, 0.94, 4.6, 6.1, 7.2], "bonds_at_the_saddle": "C–H 1.46 Å", "log10_prefactor": 14.4}, {"step": "cyclo[C(CH2)CHCHCHCH]* → cyclo[C(CH2)CCHCHCH]* + H*", "rev-vdW-DF2": [0.83, 1.46, -1.2, 1.3, 3.0], "r²SCAN+rVV10": [0.72, 1.42, -0.8, 1.6, 3.3], "optB88-vdW": [0.95, 1.58, -2.5, 0.2, 2.1], "RPBE": [0.94, 1.59, -2.6, 0.1, 2.0], "bonds_at_the_saddle": "C–H 1.69 Å", "log10_prefactor": 14.1}, {"step": "cyclo[C(CH2)CCHCHCH]* → cyclo[C(CH)CCHCHCH]* + H*", "rev-vdW-DF2": [0.31, 0.97, 4.6, 6.2, 7.4], "r²SCAN+rVV10": [0.28, 1.0, 4.3, 5.9, 7.1], "optB88-vdW": [0.33, 0.98, 4.4, 6.1, 7.2], "RPBE": [0.2, 0.88, 5.6, 7.0, 8.0], "bonds_at_the_saddle": "C–H 1.54 Å", "log10_prefactor": 14.7}, {"step": "cyclo[C(CH)CCHCHCH]* → CHCCHCHCHC*", "rev-vdW-DF2": [-0.51, 0.99, 3.4, 5.2, 6.5], "r²SCAN+rVV10": [-0.51, 1.03, 3.0, 4.9, 6.2], "optB88-vdW": [-0.55, 1.01, 3.2, 5.0, 6.3], "RPBE": [-0.69, 0.97, 3.6, 5.4, 6.6], "bonds_at_the_saddle": "C–C 2.02 Å", "log10_prefactor": 13.9}, {"step": "CHCCHCHCHC* → CCHCHCHC* + CH*", "rev-vdW-DF2": [-0.51, 1.11, 1.9, 3.9, 5.3], "r²SCAN+rVV10": [-0.69, 1.06, 2.4, 4.3, 5.6], "optB88-vdW": [-0.43, 1.19, 1.0, 3.2, 4.7], "RPBE": [-0.38, 1.2, 0.9, 3.1, 4.6], "bonds_at_the_saddle": "C–C 1.91 Å", "log10_prefactor": 13.6}, {"step": "Pt(CH3)3* → Pt(CH3)2* + CH3*", "rev-vdW-DF2": [-0.18, 0.66, 6.1, 7.2, 8.0], "r²SCAN+rVV10": [-0.26, 0.62, 6.6, 7.6, 8.3], "optB88-vdW": [-0.16, 0.71, 5.6, 6.8, 7.7], "RPBE": [-0.17, 0.88, 3.8, 5.3, 6.4], "bonds_at_the_saddle": "Pt–C 2.17 Å", "log10_prefactor": 13.0}, {"step": "Pt(CH3)2* → Pt(CH3)* + CH3*", "note": "Its lowest proposed path had no saddle. Any further barrier is the height of a pose on that path over the lowest one.", "rev-vdW-DF2": [-0.04, 0.41, 8.5, 9.1, 9.6], "r²SCAN+rVV10": [-0.14, 0.34, 9.2, 9.8, 10.2], "optB88-vdW": [-0.01, 0.45, 8.0, 8.8, 9.3], "RPBE": [0.06, 0.61, 6.4, 7.4, 8.2], "log10_prefactor": 12.8}, {"step": "Pt(CH3)* → Pt* + CH3*", "note": "Its lowest proposed path had no saddle. Any further barrier is the height of a pose on that path over the lowest one.", "rev-vdW-DF2": [0.22, 5.6, 6.7, 7.5], "r²SCAN+rVV10": [0.2, 5.6, 6.8, 7.6], "optB88-vdW": [0.18, 5.6, 6.8, 7.5], "RPBE": [0.38, 0.86, 3.3, 4.8, 5.9], "log10_prefactor": 12.4}, {"step": "CH3* → CH2* + H*", "times": "3", "rev-vdW-DF2": [0.09, 0.7, 5.6, 6.7, 7.5], "r²SCAN+rVV10": [-0.02, 0.63, 6.4, 7.3, 8.0], "optB88-vdW": [0.22, 0.83, 4.2, 5.6, 6.5], "RPBE": [0.28, 0.88, 3.7, 5.2, 6.2], "bonds_at_the_saddle": "C–H 1.54 Å", "log10_prefactor": 12.9}, {"step": "CH2* → CH* + H*", "times": "3", "rev-vdW-DF2": [-0.62, 0.18, 12.1, 12.3, 12.4], "r²SCAN+rVV10": [-0.77, 0.08, 13.0, 13.1, 13.1], "optB88-vdW": [-0.5, 0.28, 11.0, 11.3, 11.6], "RPBE": [-0.52, 0.27, 11.2, 11.5, 11.7], "bonds_at_the_saddle": "C–H 1.35 Å", "log10_prefactor": 13.9}, {"step": "CH* → C* + H*", "times": "2", "rev-vdW-DF2": [0.46, 1.2, 1.6, 3.6, 5.1], "r²SCAN+rVV10": [0.29, 1.1, 2.6, 4.5, 5.8], "optB88-vdW": [0.55, 1.3, 0.5, 2.8, 4.4], "RPBE": [0.61, 1.36, -0.1, 2.2, 3.9], "bonds_at_the_saddle": "C–H 1.54 Å", "log10_prefactor": 14.2}, {"step": "2 CH* → C2H2*", "note": "Its lowest proposed path had no saddle. Any further barrier is the height of a pose on that path over the lowest one.", "rev-vdW-DF2": [0.65, 1.58, -3.9, -0.9, 1.2], "r²SCAN+rVV10": [0.79, 1.68, -5.0, -1.8, 0.4], "optB88-vdW": [0.61, 1.58, -3.9, -0.9, 1.2], "RPBE": [0.66, 1.61, -4.2, -1.2, 0.9], "log10_prefactor": 13.0}, {"step": "C2H2* + C* → CHCHC*", "rev-vdW-DF2": [0.11, 1.41, -1.6, 1.0, 2.8], "r²SCAN+rVV10": [0.22, 1.59, -3.5, -0.6, 1.5], "optB88-vdW": [0.08, 1.36, -1.1, 1.4, 3.2], "RPBE": [0.05, 1.35, -0.9, 1.5, 3.3], "bonds_at_the_saddle": "C–C 2.11 Å", "log10_prefactor": 13.4}, {"step": "CHCHC* + C* → CCHCHC*", "rev-vdW-DF2": [-0.48, 1.35, -1.1, 1.4, 3.2], "r²SCAN+rVV10": [-0.31, 1.56, -3.3, -0.5, 1.5], "optB88-vdW": [-0.5, 1.33, -0.9, 1.5, 3.3], "RPBE": [-0.54, 1.31, -0.7, 1.7, 3.4], "bonds_at_the_saddle": "C–C 2.19 Å", "log10_prefactor": 13.3}, {"step": "2 H* → H2*, with no saddle by assumption", "times": "11/2", "note": "Many starts of H2* fell apart as they relaxed on the learned potential PET-MAD, so the simulation lets it split and rejoin with no saddle, beside any path that has one. DFT didn't test that.", "reaction_energy_eV": {"rev-vdW-DF2": 0.86, "r²SCAN+rVV10": 1.13, "optB88-vdW": 0.69, "RPBE": 0.65}}, {"step": "H2* → H2(g)", "times": "11/2", "rev-vdW-DF2": [0.06, 0.06, 11.6, 11.6, 11.5], "r²SCAN+rVV10": [0.08, 0.08, 11.4, 11.4, 11.3], "optB88-vdW": [0.07, 0.07, 11.5, 11.5, 11.4], "RPBE": [-0.04, 0.0, 12.7, 12.4, 12.3], "log10_prefactor": 12.1}, {"step": "Pt* → Pt(s)", "reaction_energy_eV": {"rev-vdW-DF2": -1.16, "r²SCAN+rVV10": -1.13, "optB88-vdW": -1.11, "RPBE": -1.03}}]}, {"dose": "O2", "sum": "CCHCHCHC* + CCHCHC* + 41/4 O2(g) → 9 CO2(g) + 5/2 H2O(g)", "steps": [{"step": "O2(g) → O2*", "times": "41/4", "rev-vdW-DF2": [-0.86, 0.0, 5.2, 5.1, 5.1], "r²SCAN+rVV10": [-0.94, 0.0, 5.2, 5.1, 5.1], "optB88-vdW": [-0.85, 0.0, 5.2, 5.1, 5.1], "RPBE": [-0.02, 0.0, 1.0, 1.2, 1.3]}, {"step": "O2* → 2 O*", "times": "41/4", "rev-vdW-DF2": [-1.83, 0.33, 9.8, 10.4, 10.8], "r²SCAN+rVV10": [-2.08, 0.36, 9.6, 10.2, 10.7], "optB88-vdW": [-1.83, 0.32, 9.9, 10.5, 10.9], "RPBE": [-1.62, 0.35, 9.6, 10.3, 10.7], "bonds_at_the_saddle": "O–O 2.05 Å", "log10_prefactor": 13.4}, {"step": "CCHCHCHC* + O* → CCHCHCHCO*", "rev-vdW-DF2": [-0.6, 1.66, -4.6, -1.5, 0.7], "r²SCAN+rVV10": [-0.52, 1.86, -6.7, -3.3, -0.8], "optB88-vdW": [-0.57, 1.63, -4.3, -1.3, 0.9], "RPBE": [-0.7, 1.58, -3.7, -0.8, 1.3], "bonds_at_the_saddle": "C–O 1.90 Å", "log10_prefactor": 13.1}, {"step": "CCHCHCHCO* → CHCHCHC* + CO*", "rev-vdW-DF2": [-0.48, 0.55, 8.4, 9.4, 10.1], "r²SCAN+rVV10": [-0.53, 0.68, 7.1, 8.3, 9.2], "optB88-vdW": [-0.52, 0.42, 9.8, 10.6, 11.1], "RPBE": [-0.6, 0.33, 10.8, 11.4, 11.8], "bonds_at_the_saddle": "C–C 2.06 Å", "log10_prefactor": 14.3}, {"step": "CHCHCHC* → CCHCHC* + H*", "rev-vdW-DF2": [-0.17, 0.46, 9.1, 9.7, 10.2], "r²SCAN+rVV10": [-0.39, 0.29, 10.9, 11.2, 11.5], "optB88-vdW": [0.06, 0.71, 6.5, 7.6, 8.4], "RPBE": [0.11, 0.77, 5.8, 7.1, 7.9], "bonds_at_the_saddle": "C–H 1.51 Å", "log10_prefactor": 13.8}, {"step": "CCHCHC* + O* → CCHCHCO*", "times": "2", "rev-vdW-DF2": [-0.78, 1.65, -3.8, -0.8, 1.4], "r²SCAN+rVV10": [-0.42, 2.03, -7.9, -4.1, -1.5], "optB88-vdW": [-1.03, 1.51, -2.3, 0.4, 2.4], "RPBE": [-1.4, 1.39, -1.1, 1.5, 3.3], "bonds_at_the_saddle": "C–O 1.97 Å", "log10_prefactor": 13.7}, {"step": "CCHCHCO* → CHCHC* + CO*", "times": "2", "rev-vdW-DF2": [-0.48, 0.82, 4.9, 6.4, 7.4], "r²SCAN+rVV10": [-0.74, 0.72, 6.0, 7.2, 8.1], "optB88-vdW": [-0.28, 0.94, 3.6, 5.3, 6.4], "RPBE": [-0.19, 1.04, 2.6, 4.4, 5.7], "bonds_at_the_saddle": "C–C 2.10 Å", "log10_prefactor": 13.6}, {"step": "CHCHC* + O* → CCHCHO*", "times": "2", "rev-vdW-DF2": [-0.84, 1.17, 0.9, 3.1, 4.6], "r²SCAN+rVV10": [-0.65, 1.36, -1.1, 1.4, 3.1], "optB88-vdW": [-0.93, 1.13, 1.3, 3.4, 4.8], "RPBE": [-1.1, 1.12, 1.4, 3.5, 4.9], "bonds_at_the_saddle": "C–O 2.51 Å", "log10_prefactor": 13.3}, {"step": "CCHCHO* → CCHCO* + H*", "times": "2", "rev-vdW-DF2": [-0.35, 0.56, 8.8, 9.7, 10.3], "r²SCAN+rVV10": [-0.41, 0.59, 8.6, 9.4, 10.1], "optB88-vdW": [-0.26, 8.0, 9.0, 9.7], "RPBE": [-0.38, 0.51, 9.4, 10.2, 10.7], "bonds_at_the_saddle": "C–H 1.50 Å", "log10_prefactor": 14.6}, {"step": "CCHCO* → CHC* + CO*", "times": "2", "rev-vdW-DF2": [0.0, 0.87, 5.2, 6.7, 7.8], "r²SCAN+rVV10": [-0.14, 0.86, 5.3, 6.8, 7.9], "optB88-vdW": [0.07, 0.85, 5.3, 6.9, 7.9], "RPBE": [0.09, 0.89, 5.0, 6.6, 7.7], "bonds_at_the_saddle": "C–C 2.21 Å", "log10_prefactor": 14.4}, {"step": "CHC* → CH* + C*", "times": "2", "rev-vdW-DF2": [-0.85, 0.67, 5.3, 6.5, 7.4], "r²SCAN+rVV10": [-1.0, 0.57, 6.3, 7.4, 8.1], "optB88-vdW": [-0.84, 4.4, 5.8, 6.7], "RPBE": [-0.84, 0.81, 3.9, 5.3, 6.4], "bonds_at_the_saddle": "C–C 1.52 Å", "log10_prefactor": 12.4}, {"step": "CH* → C* + H*", "times": "2", "values": "as above"}, {"step": "CO* + O* → CO2*", "times": "9", "rev-vdW-DF2": [-0.09, 1.02, 2.1, 4.0, 5.4], "r²SCAN+rVV10": [0.17, 1.14, 0.8, 3.0, 4.5], "optB88-vdW": [-0.21, 0.98, 2.5, 4.4, 5.7], "RPBE": [-0.72, 0.95, 2.9, 4.7, 6.0], "bonds_at_the_saddle": "O–C 1.96 Å", "log10_prefactor": 13.0}, {"step": "CO2* → CO2(g)", "times": "9", "rev-vdW-DF2": [0.17, 0.17, 12.3, 12.5, 12.6], "r²SCAN+rVV10": [0.26, 0.26, 11.4, 11.7, 11.9], "optB88-vdW": [0.23, 0.23, 11.7, 12.0, 12.2], "RPBE": [-0.1, 0.0, 13.0, 13.1, 13.1], "log10_prefactor": 14.0}, {"step": "H* + O* → OH*", "times": "9", "rev-vdW-DF2": [0.03, 1.01, 2.4, 4.3, 5.7], "r²SCAN+rVV10": [0.15, 1.2, 0.3, 2.6, 4.2], "optB88-vdW": [-0.04, 0.97, 2.8, 4.7, 6.0], "RPBE": [-0.11, 0.94, 3.2, 5.0, 6.2], "bonds_at_the_saddle": "O–H 1.64 Å", "log10_prefactor": 13.2}, {"step": "OH* + C* → COH*", "times": "4", "rev-vdW-DF2": [-1.29, 0.71, 5.7, 7.0, 7.9], "r²SCAN+rVV10": [-1.1, 0.84, 4.3, 5.8, 6.9], "optB88-vdW": [-1.31, 0.71, 5.7, 7.0, 8.0], "RPBE": [-1.55, 0.61, 6.8, 7.9, 8.7], "bonds_at_the_saddle": "C–O 2.21 Å", "log10_prefactor": 13.3}, {"step": "COH* → CO* + H*", "times": "4", "rev-vdW-DF2": [-0.48, 0.95, 4.2, 5.7, 6.8], "r²SCAN+rVV10": [-0.52, 1.0, 3.7, 5.3, 6.4], "optB88-vdW": [-0.47, 0.98, 3.9, 5.5, 6.6], "RPBE": [-0.48, 1.01, 3.6, 5.2, 6.4], "bonds_at_the_saddle": "O–H 1.31 Å", "log10_prefactor": 14.1}, {"step": "2 OH* → H2O* + O*", "times": "5/2", "rev-vdW-DF2": [-0.62, 0.0, 13.0, 13.1, 13.1], "r²SCAN+rVV10": [-0.6, 0.0, 13.0, 13.1, 13.1], "optB88-vdW": [-0.62, 0.0, 13.0, 13.1, 13.1], "RPBE": [-0.71, 0.0, 13.0, 13.1, 13.1], "bonds_at_the_saddle": "O–H 1.18 Å, H–O 1.24 Å", "log10_prefactor": 13.1}, {"step": "H2O* → H2O(g)", "times": "5/2", "rev-vdW-DF2": [0.4, 0.4, 11.0, 11.5, 11.9], "r²SCAN+rVV10": [0.54, 0.54, 9.5, 10.3, 10.8], "optB88-vdW": [0.41, 0.41, 10.9, 11.5, 11.8], "RPBE": [-0.01, 0.0, 13.0, 13.1, 13.1], "log10_prefactor": 15.1}]}]}, "competing_reactions": {"fastest_steps_of_each_reactant_and_ligand": {"Pt(MeCp)(CH3)3*": [{"step": "Pt(MeCp)(CH3)3* → Pt(CH3)3* + (MeCp)*", "values": "as above"}, {"step": "Pt(MeCp)(CH3)3* + H* → Pt(CH3)3* + MeCpH*", "note": "Its top isn't a converged saddle, but is held where a learned potential's was.", "rev-vdW-DF2": [-2.1, 5.7, 7.1, 8.0], "r²SCAN+rVV10": [-2.27, 0.72, 6.2, 7.4, 8.3], "optB88-vdW": [-2.15, 0.8, 5.3, 6.7, 7.7], "RPBE": [-1.64, 1.05, 2.6, 4.5, 5.8], "log10_prefactor": 13.8}, {"step": "Pt(MeCp)(CH3)3* → Pt(cyclo[C(CH2)CHCHCHCH])(CH3)3* + H*", "rev-vdW-DF2": [-1.36, 0.82, 5.7, 7.0, 8.0], "r²SCAN+rVV10": [-1.67, 0.84, 5.5, 6.9, 7.9], "optB88-vdW": [-1.22, 0.84, 5.5, 6.9, 7.8], "RPBE": [-0.23, 0.97, 4.1, 5.7, 6.9], "bonds_at_the_saddle": "C–H 1.68 Å", "log10_prefactor": 14.3}, {"step": "Pt(MeCp)(CH3)3* → Pt(MeCp)(CH3)3(g)", "rev-vdW-DF2": [1.46, 1.46, 3.3, 6.0, 7.8], "r²SCAN+rVV10": [1.87, 1.87, -0.9, 2.5, 4.8], "optB88-vdW": [1.49, 1.49, 3.1, 5.8, 7.6], "RPBE": [-0.25, 0.0, 13.0, 13.1, 13.1], "log10_prefactor": 18.9}], "O2*": [{"step": "O2* → 2 O*", "values": "as above"}, {"step": "O2* → O2(g)", "rev-vdW-DF2": [0.86, 0.86, 8.1, 9.6, 10.6], "r²SCAN+rVV10": [0.94, 0.94, 7.3, 8.9, 10.1], "optB88-vdW": [0.85, 0.85, 8.3, 9.8, 10.8], "RPBE": [0.02, 0.02, 13.0, 13.1, 13.1], "log10_prefactor": 17.2}], "NH3*": [{"step": "NH3* → NH3(g)", "rev-vdW-DF2": [1.19, 1.19, 3.8, 5.8, 7.1], "r²SCAN+rVV10": [1.36, 1.36, 2.0, 4.2, 5.8], "optB88-vdW": [1.17, 1.17, 4.1, 6.0, 7.3], "RPBE": [0.62, 0.62, 9.9, 10.8, 11.4], "log10_prefactor": 16.2}, {"step": "NH3* + NH* → 2 NH2*", "rev-vdW-DF2": [0.66, 1.1, 1.7, 3.4, 4.7], "r²SCAN+rVV10": [0.67, 1.21, 0.5, 2.5, 3.9], "optB88-vdW": [0.66, 1.09, 1.8, 3.5, 4.8], "RPBE": [0.72, 1.06, 2.1, 3.8, 5.0], "bonds_at_the_saddle": "N–H 1.24 Å, H–N 1.34 Å", "log10_prefactor": 13.1}, {"step": "NH3* + N* → NH2* + NH*", "rev-vdW-DF2": [0.21, 1.18, 0.8, 2.7, 4.0], "r²SCAN+rVV10": [0.16, 1.27, -0.2, 1.9, 3.4], "optB88-vdW": [0.23, 1.16, 0.9, 2.8, 4.1], "RPBE": [0.38, 1.21, 0.4, 2.4, 3.8], "bonds_at_the_saddle": "N–H 1.17 Å, N–H 1.57 Å", "log10_prefactor": 13.0}, {"step": "NH3* → NH2* + H*", "rev-vdW-DF2": [0.56, 1.38, -0.3, 2.0, 3.5], "r²SCAN+rVV10": [0.44, 1.41, -0.7, 1.6, 3.3], "optB88-vdW": [0.65, 1.38, -0.3, 1.9, 3.5], "RPBE": [0.75, 1.41, -0.6, 1.7, 3.3], "bonds_at_the_saddle": "N–H 1.88 Å", "log10_prefactor": 14.1}], "CH3*": [{"step": "CH3* → CH2* + H*", "values": "as above"}, {"step": "CH3* + O* → CH2* + OH*", "rev-vdW-DF2": [0.12, 1.46, -2.0, 0.5, 2.2], "r²SCAN+rVV10": [0.13, 1.6, -3.4, -0.7, 1.2], "optB88-vdW": [0.19, 1.54, -2.8, -0.2, 1.6], "RPBE": [0.17, 1.55, -2.8, -0.2, 1.6], "bonds_at_the_saddle": "C–H 1.36 Å, H–O 1.22 Å", "log10_prefactor": 13.3}, {"step": "CH3* → CH3(g)", "rev-vdW-DF2": [2.28, 2.28, -7.2, -3.2, -0.5], "r²SCAN+rVV10": [2.24, 2.24, -6.8, -2.9, -0.2], "optB88-vdW": [2.25, 2.25, -6.9, -3.0, -0.3], "RPBE": [1.75, 1.75, -1.6, 1.4, 3.5], "log10_prefactor": 16.8}], "(MeCp)*": [{"step": "(MeCp)* → cyclo[C(CH2)CHCHCHCH]* + H*", "values": "as above"}, {"step": "(MeCp)* + O* → cyclo[C(CH2)CHCHCHCH]* + OH*", "rev-vdW-DF2": [-0.3, 0.87, 4.9, 6.3, 7.2], "r²SCAN+rVV10": [-0.32, 0.95, 4.0, 5.5, 6.6], "optB88-vdW": [-0.28, 0.87, 4.9, 6.2, 7.2], "RPBE": [-0.22, 0.89, 4.6, 6.0, 7.0], "bonds_at_the_saddle": "C–H 1.40 Å, H–O 1.18 Å", "log10_prefactor": 13.9}]}, "the_precursor_alone": {"about": "One dose and purge of the precursor on the clean face at 400 °C, in rev-vdW-DF2's simulation.", "gases_given_off_less_taken_up_per_nm2": {"H2(g)": 12, "Pt(MeCp)(CH3)3(g)": -2.4, "CH4(g)": 0.35, "cyclo[C(CH2)CHCHCHCH](g)": 0.07}, "left_on_each_nm2": {"CCHCHCHC*": 3.4, "CCHCHC*": 1.1}, "one_of_its_routes": "Pt(MeCp)(CH3)3(g) → Pt(s) + CCHCHCHC* + CCHCHC* + 11/2 H2(g)", "steps": [{"step": "Pt(MeCp)(CH3)3(g) → Pt(MeCp)(CH3)3*", "values": "as above"}, {"step": "Pt(MeCp)(CH3)3* → Pt(CH3)3* + (MeCp)*", "values": "as above"}, {"step": "(MeCp)* → cyclo[C(CH2)CHCHCHCH]* + H*", "values": "as above"}, {"step": "cyclo[C(CH2)CHCHCHCH]* → cyclo[C(CH2)CCHCHCH]* + H*", "values": "as above"}, {"step": "cyclo[C(CH2)CCHCHCH]* → cyclo[C(CH)CCHCHCH]* + H*", "values": "as above"}, {"step": "cyclo[C(CH)CCHCHCH]* → CHCCHCHCHC*", "values": "as above"}, {"step": "CHCCHCHCHC* → CCHCHCHC* + CH*", "values": "as above"}, {"step": "Pt(CH3)3* → Pt(CH3)2* + CH3*", "values": "as above"}, {"step": "Pt(CH3)2* → Pt(CH3)* + CH3*", "values": "as above"}, {"step": "Pt(CH3)* → Pt* + CH3*", "values": "as above"}, {"step": "CH3* → CH2* + H*", "times": "3", "values": "as above"}, {"step": "CH2* → CH* + H*", "times": "3", "values": "as above"}, {"step": "CH* → C* + H*", "times": "3", "values": "as above"}, {"step": "CH* + C* → CHC*", "rev-vdW-DF2": [0.85, 1.52, -3.2, -0.4, 1.6], "r²SCAN+rVV10": [1.0, 1.57, -3.8, -0.9, 1.2], "optB88-vdW": [0.84, 1.59, -4.0, -1.1, 1.0], "RPBE": [0.84, 1.65, -4.6, -1.5, 0.6], "bonds_at_the_saddle": "C–C 1.52 Å", "log10_prefactor": 13.0}, {"step": "CHC* + H* → C2H2*", "rev-vdW-DF2": [-0.66, 5.6, 6.9, 7.7], "r²SCAN+rVV10": [-0.5, 0.74, 4.6, 6.0, 7.0], "optB88-vdW": [-0.78, 0.61, 5.9, 7.1, 8.0], "RPBE": [-0.79, 0.6, 6.1, 7.2, 8.0], "bonds_at_the_saddle": "C–H 1.58 Å", "log10_prefactor": 12.5}, {"step": "C2H2* + C* → CHCHC*", "values": "as above"}, {"step": "CHCHC* + C* → CCHCHC*", "values": "as above"}, {"step": "2 H* → H2*, with no saddle by assumption", "times": "11/2", "values": "as above"}, {"step": "H2* → H2(g)", "times": "11/2", "values": "as above"}, {"step": "Pt* → Pt(s)", "values": "as above"}]}, "by_thermodynamics": {"about": "Each reactant's most favourable overall reaction by itself or with the film, whatever its rate, among the calculated solids and this network's gases, by rev-vdW-DF2's free energy at 300 °C.", "Pt(MeCp)(CH3)3": {"reaction": "Pt(MeCp)(CH3)3(g) → Pt(s) + 5 C(s) + 4 CH4(g)", "electronic energy, and free energy at 200, 300 and 400 °C with each gas at 1 bar, in eV": {"rev-vdW-DF2": [-4.86, -6.52, -6.84, -7.13], "r²SCAN+rVV10": [-4.99, -6.66, -6.97, -7.27], "optB88-vdW": [-4.93, -6.59, -6.9, -7.2], "RPBE": [-4.33, -6.0, -6.31, -6.61]}, "agreement": "The functionals agree on the sign at 300 °C, where they differ by up to 0.66 eV, or 10% of its mean size."}, "O2": {"reaction": "3/2 Pt(s) + O2(g) → 1/2 Pt3O4(s)", "electronic energy, and free energy at 200, 300 and 400 °C with each gas at 1 bar, in eV": {"rev-vdW-DF2": [-1.89, -0.94, -0.57], "r²SCAN+rVV10": [-2.03, -1.09, -0.9, -0.72], "optB88-vdW": [-2.13, -1.19, -1.0, -0.82], "RPBE": [-1.02, -0.08, 0.11, 0.29]}}, "NH3": {"reaction": "NH3(g) → 3/2 H2(g) + 1/2 N2(g)", "electronic energy, and free energy at 200, 300 and 400 °C with each gas at 1 bar, in eV": {"rev-vdW-DF2": [0.84, -0.01, -0.12, -0.24], "r²SCAN+rVV10": [0.99, 0.14, 0.03, -0.09], "optB88-vdW": [0.77, -0.08, -0.19, -0.31], "RPBE": [0.8, -0.05, -0.16, -0.28]}, "agreement": "The functionals disagree on the sign at 300 °C, where they differ by up to 0.22 eV, or 176% of its mean size."}}, "decomposition_in_the_gas": {"method": "Single points in Gaussian bases in our DFT code, on PBE0-D3(BJ) structures, for the single steps that a search with the learned potential OrbMol-v2 found likeliest. Saddles have transition-state theory's rates, and bonds that break without one a ceiling, from rejoining at every collision. The rates are for 10 Pa of the vapour in 100 Pa of N2, and are forward ones alone, so less is lost where the products rejoin. Surfaces, chains and routes of several steps aren't counted, and can be far faster. Against 5 measured rates of silanes' and aluminium alkyls' eliminations at high pressure, the rates were off by a mean factor of 18.1 in ωB97M-V, 19.8 in PBE0-D3(BJ) and 86.0 in r²SCAN-D4. As free-energy barriers, in ωB97M-V, 8 differences between them of over 0.2 eV (0.68 on average) were 29% off, and 100% had the right sign. So ωB97M-V missed our pass mark (tenfold, with differences under 50% off and 85% right in sign). No transition metal's rate was checked, nor the slowing at low pressure. These rates aren't in the simulation.", "Pt(MeCp)(CH3)3": {"fastest_at_400_°C": "Pt(MeCp)(CH3)3 → Pt(MeCp)(CH3)2 + CH3", "doubts": ["The total lacks Pt(MeCp)(CH3)3 → Pt(MeCp)(CH2)(CH3) + CH4, which has no rate but may be faster."], "log10 of a ceiling on the calculated channels' forward rate per second at 200, 300 and 400 °C": {"ωB97M-V": [-5.0, -0.8, 2.1], "PBE0-D3(BJ)": [-4.4, -0.4, 2.5], "r²SCAN-D4": [-3.2, 0.7, 3.4], "ωB97M(2)": [-6.5, -2.1, 1.0], "CCSD(T)": [-6.0, -1.7, 1.4]}}, "O2": {"fastest_at_400_°C": "O2 → 2 O", "log10 of a ceiling on the calculated channels' forward rate per second at 200, 300 and 400 °C": {"ωB97M-V": [-48.3, -38.7, -32.0], "PBE0-D3(BJ)": [-49.1, -39.4, -32.5], "r²SCAN-D4": [-51.4, -41.2, -34.1], "ωB97M(2)": [-47.9, -38.4, -31.7], "CCSD(T)": [-45.8, -36.6, -30.2]}}, "NH3": {"fastest_at_400_°C": "NH3 → NH2 + H", "log10 of a ceiling on the calculated channels' forward rate per second at 200, 300 and 400 °C": {"ωB97M-V": [-38.2, -29.6, -23.6], "PBE0-D3(BJ)": [-36.8, -28.6, -22.7], "r²SCAN-D4": [-36.3, -28.1, -22.3], "ωB97M(2)": [-38.4, -29.8, -23.8], "CCSD(T)": [-37.9, -29.4, -23.5]}}}}, "simulated_growth": {"about": "Simulated every 25 °C. Growth is the metal's atoms a nm² in the last cycle, and counts from 0.15. It's unlimited, as in chemical vapour deposition, if it's over 30 or if a dose of the precursor by itself still deposits over a quarter as much after 200 to 1,900 s of it, on the shared steps, which lack any traps or routes that this cycle's add. That deposit may then still be changing, by tenfold or more. What one reactant deposits otherwise is named at about that share, and etching is a net loss of the metal. Such rates assume an endless supply of gas. Self-limited growth needn't be saturated, since the cycle may clear the residues that stop a reactant by itself. A window is where growth is self-limited, the metal's share of the deposit is within 9 at.% of the film's, the precursor doesn't go on depositing with its residues, and no foreign solid is named. One is named only if it's favoured at the end of every dose (in unlimited growth, of the precursor's), among the elements and the incomplete set of compounds, nearly all binary, that were calculated. The face also has to hold over one atom a nm² of each of its foreign elements, even if only in whole ligands, so a solid may be favoured within a window too. Of several, the one that gains most for each of its atoms is named, though another may be more stable. All four functionals put every checked deposition from a halide, a carbonyl or RuO4 too far uphill, by about half of its enthalpy's mean size, so a lack of growth, or etching, may be false even where they agree.", "doubt": "The precursor's carbon has no sink in the model's main runs, so any that stays shuts the face, and limits the growth by assumption. A lack of deposition by the precursor alone, or a window's upper end, is therefore no sign that it's stable. In the other limit, if its carbon can also become graphite with no barrier, which may be too easy, the precursor alone first goes on depositing at 425 °C in rev-vdW-DF2. Only bare C atoms and chains become graphite, so any other fragments can jam the face, and delay that by over 100 K. PtO2 leaves as fast as its vapour pressure in the model allows at 450 to 500 °C in optB88-vdW. That rate is an upper bound, and the pressure can be several powers of ten off, so any etching, onset or end of growth there is unsure. Up to 400 °C the film is etched as PtO2 in only some functionals (325 and 400 °C in RPBE), so that may be their error. At 325 °C that gas's vapour pressure is about 1e-10 Pa in rev-vdW-DF2, 1e-17 Pa in r²SCAN+rVV10, 1e-11 Pa in optB88-vdW and 1e3 Pa in RPBE.", "rev-vdW-DF2": {"outcomes": {"50 to 150 °C": "no growth of Pt, with solid C favoured", "175 to 250 °C": "self-limited growth, with solid C favoured", "275 to 625 °C": "self-limited growth", "650 °C": "etching"}, "°C": [100, 150, 200, 250, 300, 350, 400], "Pt in a cycle": [0, 0.066, 0.55, 1.9, 2.4, 2.6, 2.7], "Pt from the precursor alone, with no sink for its carbon": [0, 0.0052, 0, 0, 0, 0, 0], "Pt from the precursor alone, if its residues can form solids, and its carbon graphite, with no barrier": [0.006, 0.0087, 0, 0, 0, 0, 0.029], "C left in broken ligands by its first dose": [10, 10, 12, 17, 20, 20, 21], "at_150_°C_where_the_cycles_give_no_growth": {"left_on_each_nm2": {"O*": 5.8, "CCHCHCHC*": 4.0, "CCHCHC*": 0.23, "C*": 0.12}, "most_limiting_step": "CCHCHCHC* + O* → CCHCHCHCO*, in the dose and purge of NH3. Its barrier on the bare face is 1.66 eV. Made ten times faster both ways, it raises the growth a few cycles later from 0.066 to 0.13, the most of 53 tried that pile up no residue. Over the last 20 of 200 more cycles the mean growth is 0.19 with that haste, and 0.063 without."}}, "r²SCAN+rVV10": {"outcomes": {"50 to 250 °C": "no growth of Pt, with solid C favoured", "275 °C": "no growth of Pt", "300 to 650 °C": "self-limited growth"}, "°C": [100, 150, 200, 250, 300, 350, 400], "Pt in a cycle": [0, 0, 0.0068, 0.034, 0.41, 2.5, 2.6], "Pt from the precursor alone, with no sink for its carbon": [0, 0, 0, 0, 0, 0, 0], "Pt from the precursor alone, if its residues can form solids, and its carbon graphite, with no barrier": [0.011, 0.0058, 0, 0, 0, 0, 0], "still_changing_in_the_last_cycle": "225 °C", "earlier_cycles_that_did_grow_where_the_last_doesn't,_if_ten_or_more": {"250 °C": 18}, "C left in broken ligands by its first dose": [11, 11, 13, 16, 20, 20, 20], "at_275_°C_where_the_cycles_give_no_growth": {"left_on_each_nm2": {"N*": 5.2, "CCHCHC*": 3.5, "CCHCHCHC*": 0.72}, "most_limiting_step": "CCHCHC* + O* → CCHCHCO*, in the dose and purge of O2. Its barrier on the bare face is 2.03 eV. Made ten times faster both ways, it raises the growth a few cycles later from 0.12 to 0.58, the most of 55 tried that pile up no residue. Over the last 20 of 200 more cycles the mean growth is 0.55 with that haste, and 0.12 without."}}, "optB88-vdW": {"outcomes": {"50 to 150 °C": "no growth of Pt, with solid C favoured", "175 to 225 °C": "self-limited growth, with solid C favoured", "250 to 575 °C": "self-limited growth", "600 to 650 °C": "etching"}, "°C": [100, 150, 200, 250, 300, 350, 400], "Pt in a cycle": [0, 0.091, 0.57, 3.0, 5.0, 4.3, 3.6], "Pt from the precursor alone, with no sink for its carbon": [0.0076, 0.014, 0, 0, 0, 0, 0], "Pt from the precursor alone, if its residues can form solids, and its carbon graphite, with no barrier": [0.0076, 0.015, 0.0089, 0.044, 0.026, 0.029, 1.4], "still_changing_in_the_last_cycle": "100 °C", "earlier_cycles_that_did_grow_where_the_last_doesn't,_if_ten_or_more": {"150 °C": 10}, "C left in broken ligands by its first dose": [10, 11, 13, 14, 20, 21, 22], "at_150_°C_where_the_cycles_give_no_growth": {"left_on_each_nm2": {"O*": 5.3, "CCHCHCHC*": 4.1, "N*": 0.11, "CH*": 0.096}, "most_limiting_step": "CCHCHCHC* + O* → CCHCHCHCO*, in the dose and purge of NH3. Its barrier on the bare face is 1.63 eV. Made ten times faster both ways, it raises the growth a few cycles later from 0.091 to 0.24, the most of 52 tried that pile up no residue. Over the last 20 of 200 more cycles the mean growth is 0.25 with that haste, and 0.088 without."}}, "RPBE": {"outcomes": {"50 to 275 °C": "no growth of Pt", "300 to 325 °C": "etching", "350 to 375 °C": "no growth of Pt", "400 to 650 °C": "etching"}, "°C": [100, 150, 200, 250, 300, 350, 400], "Pt in a cycle": [0, 0, 0, -0.039, -0.21, -0.097, -0.18], "Pt from the precursor alone, with no sink for its carbon": [0, 0, 0, 0, 0, 0, 0], "Pt from the precursor alone, if its residues can form solids, and its carbon graphite, with no barrier": [0, 0, 0, 0, 0, 0, 0], "still_changing_in_the_last_cycle": "325 to 350 °C", "C left in broken ligands by its first dose": [0, 0, 0, 0, 0, 0, 0], "at_375_°C_where_the_cycles_give_no_growth": {"left_on_each_nm2": {"N*": 2.4}}}, "rev-vdW-DF2, if every adsorbate crowds every other": {"50 to 225 °C": "no growth of Pt, with solid C favoured", "250 °C": "self-limited growth, with solid C favoured", "275 to 625 °C": "self-limited growth", "650 °C": "etching"}}, "one_simulated_cycle": {"about": "Cycle 3 of rev-vdW-DF2's simulation at 350 °C, on each nm². Only the largest amounts are given.", "doses": [{"dose": "Pt(MeCp)(CH3)3", "gases_given_off_less_taken_up": {"H2(g)": 13, "Pt(MeCp)(CH3)3(g)": -2.6, "HCN(g)": 2.2, "CH4(g)": 0.59, "cyclo[C(CH2)CHCHCHCH](g)": 0.04, "NH3(g)": 0.0052}, "left_after_its_purge": {"CCHCHCHC*": 2.9, "N*": 2.4, "CCHCHC*": 1.5}}, {"dose": "O2", "gases_given_off_less_taken_up": {"O2(g)": -23, "CO2(g)": 19, "H2O(g)": 5.6, "HCN(g)": 0.53, "NO(g)": 0.079, "CO(g)": 0.0074, "N2(g)": 0.0062}, "left_after_its_purge": {"O*": 3.6, "CN*": 1.4, "N*": 0.34}}, {"dose": "NH3", "gases_given_off_less_taken_up": {"NH3(g)": -6.3, "H2(g)": 5.2, "H2O(g)": 3.6, "HCN(g)": 1.4, "N2(g)": 1.1, "O2(g)": 0.011, "CO2(g)": 0.0092}, "left_after_its_purge": {"N*": 4.6}}]}, "simulated_window_up_to_400_°C": {"rev-vdW-DF2": "275 to 400 °C", "r²SCAN+rVV10": "300 to 400 °C", "optB88-vdW": "250 to 400 °C", "RPBE": "none", "agreement": "The functionals disagree on whether there is one.", "rev-vdW-DF2, if every adsorbate crowds every other": "275 to 400 °C", "rev-vdW-DF2, if the steps whose tops weren't found have no barrier": "275 to 400 °C", "what the precursor's own deposition leaves of each window if its carbon can also become graphite with no barrier": {"rev-vdW-DF2": "275 to 400 °C", "r²SCAN+rVV10": "300 to 400 °C", "optB88-vdW": "250 to 375 °C"}, "caveat": "Within rev-vdW-DF2's window, a long dose of the precursor by itself favours solid C. It might go on decomposing on that solid, which the model can't show, so a real window may end far lower.", "solids_within_a_cycle": "At 350 °C rev-vdW-DF2 favours solid C after Pt(MeCp)(CH3)3, by 0.94 eV an atom; and Pt3O4 after O2, by 0.08 eV an atom. The model keeps such atoms on top, for another dose to remove, so a real film may be less pure, or that solid.", "self-limited growth, without the window's other conditions": {"rev-vdW-DF2": "175 to 400 °C", "r²SCAN+rVV10": "300 to 400 °C", "optB88-vdW": "175 to 400 °C", "RPBE": "none"}}}